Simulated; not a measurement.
{"formula": "FrNaF2", "space_group": "P4/nmm", "property": "electric field gradients and quadrupole couplings", "method": {"name": "r²SCAN", "program": "dft", "known_error": "In our tests on 74 crystals, 83 quadrupole couplings of various elements lay typically 10% from the measured ones, and within 25% four times in five, though small ones can be far off."}, "notes": ["The gradients are for atoms at rest. Vzz is the tensor's principal value of largest size. A coupling is the size of eQVzz/h, for the isotope's tabulated quadrupole moment Q (Stone, IAEA, INDC(NDS)-0833, 2021). A site's number counts its element's sites in the structure's order.", "We haven't compared a gradient at Fr with measurement, so the known error doesn't cover it.", "The values leave out spin–orbit coupling.", "The remaining notes are on the crystal's structure and ground state.", "Nearly all the compounds of Fr from which the hull is built are copies of like elements' compounds, so a missing competing phase is likelier than usual.", "The gap of a halide in r²SCAN is typically 25 to 35% too narrow, by our tests.", "With spin–orbit coupling a gap in r²SCAN is usually too narrow, so it needn't be nearer the real one than the gap without."], "structure": {"origin_choice": 2, "cell": {"a": 4.345, "c": 8.673}, "sites": [["Fr", "2c", 0.25, 0.25, 0.3181], ["Na", "2c", 0.25, 0.25, 0.9236], ["F", "2a", 0.75, 0.25, 0], ["F", "2c", 0.25, 0.25, 0.6677]], "relaxed_in": "r²SCAN", "starting_structure": "a guess, made by putting other elements into another crystal's structure, with its cell estimated from like compounds, by learned potentials and a fit to DFT's volumes"}, "values": {"sites": {"Fr": {"Vzz_1e21_V_per_m2": 10.3, "asymmetry": 0.0}, "Na": {"Vzz_1e21_V_per_m2": 0.55, "asymmetry": 0.0, "Vzz_axis": "along c (towards a neighbouring F)", "isotope": "23Na", "quadrupole_coupling_size_MHz": 1.39, "highest_NQR_line_MHz": 0.693}, "F1": {"Vzz_1e21_V_per_m2": 0.72, "asymmetry": 0.0}, "F2": {"Vzz_1e21_V_per_m2": 0.44, "asymmetry": 0.0}}}, "ground_state": {"method": "r²SCAN", "program": "dft", "energy_above_hull_meV_per_atom": 20, "magnetic_order": "none"}, "run_times": {"this_property": ["r²SCAN single point with electric field gradients (8 atoms, 216 k-points): 11 s on 4 vCPUs (Intel Xeon)."]}}